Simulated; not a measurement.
{"formula": "Hg2Mo2O7", "space_group": "P2/c", "property": "effective masses", "method": {"name": "r²SCAN without spin–orbit coupling or phonons, as the bare bands' conductivity masses, averaged over each edge's carriers at 300 K", "program": "The DFT code and BoltzTraP2 26.3.1", "known_error": "In our tests against HSE06 with spin–orbit coupling, r²SCAN's mean masses were 8% off for the electrons of 12 semiconductors and 13% off for the holes of nine, which were mostly too light."}, "notes": ["A carrier's mass is the harmonic mean over directions.", "The distance to the next band is the least at one k-point, among the states within 0.1 eV of the edge.", "Coordinates of k are in the reciprocal axes of the conventional cell.", "The remaining notes are on the crystal's structure and ground state.", "The gap in r²SCAN is typically 20 to 30% too narrow, by our tests."], "structure": {"cell": {"a": 6.028, "b": 3.982, "c": 14.442, "beta": 104.71}, "sites": [["Hg", "4g", 0.1447, 0.1638, 0.0635], ["Mo", "4g", 0.3109, 0.4717, 0.8158], ["O", "2e", 0, 0.4501, 0.25], ["O", "4g", 0.294, 0.467, 0.4312], ["O", "4g", 0.3099, 0.0363, 0.8042], ["O", "4g", 0.3656, 0.4604, 0.1688]], "relaxed_in": "r²SCAN", "starting_structure": "a calculated one from the Materials Project"}, "values": {"electron_mass_mₑ": 2.4, "electron_masses_by_direction_mₑ": {"at 5° from the normal to the bc plane": 1.3, "along b": 2.8, "at 5° from c": 8.3}, "electron_density_of_states_mass_mₑ": 4.0, "effective_density_of_conduction_states_at_300_K_per_cm3": 2e+20, "conduction_bottom_at": "near k = (0.33, 0, −0.17)", "distance_to_the_next_conduction_band_eV": 0.0, "hole_mass_mₑ": 2.6, "hole_masses_by_direction_mₑ": {"along b": 1.2, "at 20° from a": 4.4, "at 20° from the normal to the ab plane": 9.7}, "hole_density_of_states_mass_mₑ": 3.3, "effective_density_of_valence_states_at_300_K_per_cm3": 1.5e+20, "valence_top_at": "zone-boundary point k = (0, 0.5, 0)", "distance_to_the_next_valence_band_eV": 0.0}, "ground_state": {"method": "r²SCAN", "program": "dft", "energy_above_hull_meV_per_atom": 0, "magnetic_order": "none"}, "run_times": {"this_property": ["r²SCAN single point with band energies, 5 runs (22 atoms, 36 k-points): from 9 s (bands at 53 k-points) to 48 s (bands at 320 k-points) on 16 vCPUs (AMD EPYC), summing to 2.2 min.", "r²SCAN single point with band energies, 2 runs (22 atoms, 36 k-points): 14 s (bands at 1 k-point) and 15 s (bands at 12 k-points) on 4 vCPUs (AMD EPYC).", "BoltzTraP2, band interpolation and Boltzmann transport (22 atoms, 10 bands, 578 irreducible k-points): 32 s on 4 vCPUs (AMD EPYC).", "Together these used 40 vCPU-minutes."]}}